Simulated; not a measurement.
{"formula": "Ga7AlP8", "space_group": "F-43m", "property": "vacancy", "of": {"defect": "P vacancy", "site": ["P", "16e", 0.875, 0.875, 0.875], "charge": 0}, "method": {"name": "r²SCAN supercell, relaxed in a fixed cell", "program": "dft", "known_error": "In 25 pure metals the vacancy's energy was 0.3 eV from the measured one on average and up to 1.1 eV off, and five vacancies other than O's in compounds with a gap were 0.2 to 1.1 eV too low; no alloy or metallic compound was checked, and of magnetic compounds only two oxides, whose O vacancies were 0.3 and 0.9 eV too high."}, "notes": ["It is in a supercell of 64 atoms that repeats every 10.9 Å.", "In the compound the chemical potential of P is at most its element's, and wherever it is lower, the vacancy costs less by as much.", "Only the neutral defect was calculated, though in a crystal with a gap a charged one may cost less.", "An element's sites are numbered in the order in which the structure lists them.", "The remaining notes are on the crystal's structure and ground state.", "The gap in r²SCAN is typically 20 to 30% too narrow, by our tests."], "structure": {"cell": {"a": 10.912}, "sites": [["Ga", "4a", 0, 0, 0], ["Ga", "24g", 0.0001, 0.25, 0.25], ["Al", "4b", 0.5, 0.5, 0.5], ["P", "16e", 0.375, 0.375, 0.375], ["P", "16e", 0.875, 0.875, 0.875]], "relaxed_in": "r²SCAN", "starting_structure": "an ordered model of a disordered alloy, made by putting other elements into a structure from the Materials Project or the Crystallography Open Database and relaxing it with the learned potential PET-OMat"}, "values": {"formation_energy_with_its_atom_put_in_its_element_eV": 4.12, "the_same_with_no_atom_moved_eV": 4.31, "element_as": "black P (space group Cmce; measured enthalpies usually start from red P or else from white P, which lies higher)", "change_of_net_moment_muB": 1.0}, "ground_state": {"method": "r²SCAN", "program": "dft", "energy_above_hull_meV_per_atom": 2, "magnetic_order": "none"}, "notes_on_the_results": {"notes": ["Of the sites that DFT relaxed, the cheapest is P2.", "Relaxing moves the nearest atoms: 4 Ga by 0.17 Å inwards on average.", "The crystal's gap in r²SCAN is 1.86 eV, and the vacancy leaves 1.0 electrons in it, about 1.0 eV above the valence band (from 1.0 to 1.5 eV in this cell), and 5.0 empty states in it, about 1.5 eV above the valence band (from 1.0 to 1.8 eV in this cell).", "The final run's finer k-points raised the vacancy's energy by 0.20 eV, which is included. A learned potential (PET-OMat) gave DFT its first guesses, and found no other low minimum by pushing the atoms around this vacancy. Also relaxed: P1, 0.05 eV higher (its largest move is Al's 0.32 Å and its highest filled level lies about 0.9 eV above the valence band)."]}, "run_times": {"this_property": ["The learned potential PET-OMat, relaxations of a supercell with a vacancy (63 atoms, 2 defect positions): 33 s on 16 vCPUs (AMD EPYC).", "r²SCAN relaxation in a fixed cell, 7 runs (4 k-points): from 12 s (64 atoms, 4 steps) to 20 s (63 atoms, 6 steps) on 16 vCPUs (AMD EPYC), summing to 2.0 min.", "r²SCAN single point, 10 runs (63 atoms, spin-polarised): from 15 s (4 k-points) to 75 s (3×3×3 k-mesh) on 16 vCPUs (AMD EPYC), summing to 4.6 min.", "r²SCAN single point, 2 runs (16 atoms): 8 s (16 k-points) and 12 s (108 k-points) on 4 vCPUs (AMD EPYC).", "Together these used 1.9 vCPU-hours.", "Its runs, timed or not, include those on the perfect crystal, but not any shared ones behind its element's energy."]}}